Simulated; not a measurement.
{"formula": "TiGeSe6", "space_group": "C2/m", "property": "relaxed structure and formation energy", "method": {"name": "r²SCAN+rVV10", "program": "dft", "known_error": "On crystals of molecules or chains in our tests, it missed measured formation enthalpies by 0.07 eV per atom and volumes by 3% on average. Its competing phases and elements may have used any of our builds. Put on one zero, their energies agreed within 0.13 meV per atom in nine of ten, but about one magnetic run in fifty ended in another state."}, "notes": ["A learned potential took the relaxation's first steps, and DFT finished it. No distortion of lower symmetry was looked for, except any that an order of spins or orbitals brings, so the crystal may be unstable against one.", "The hull is built from a list of measured and predicted phases of these elements, in the same method. Most of those were relaxed by a learned potential and then loosely by DFT, which in a few left the potential's cell as it was.", "In our tests the cohesive energies of 22 transition metals missed by 0.4 eV per atom on average, and a compound carries its elements' errors in proportion.", "A label such as Se1 counts that element's sites, in the structure's order.", "The formation energy is relative to ω-Ti (lower in r²SCAN+rVV10 than its usual form), diamond Ge and trigonal Se.", "Our list of phases has no other structure of this formula, so none was compared."], "caution": "Some of these results are doubtful; see the notes after them.", "values": {"formation_energy_eV_per_atom": -0.529, "energy_above_hull_meV_per_atom": 73, "cohesive_energy_eV_per_atom": 3.68, "band_gap_eV": 0.57, "gap_is_direct": false, "least_direct_gap_eV": 0.6, "density_g_per_cm3": 5.25, "volume_Å3_per_atom": 23.49, "magnetic_order": "none", "dimensions_of_bonding": 1, "is_polar": false, "nearest_neighbours_Å": {"Se–Se": 2.38, "Ge–Se": 2.48, "Ti–Se": 2.59}, "neighbours": {"Ti": "7 Se (2 at 2.59, 3 at 2.62 and 2 at 2.65 Å) and 1 Ge at 2.62 Å", "Ge": "7 Se (3 at 2.48 to 2.58 and 4 at 3.27 to 3.28 Å) and 1 Ti at 2.62 Å", "Se1": "4 Se (2 at 2.50 and 2 at 2.89 Å) and 1 Ti at 2.62 Å", "Se2": "1 Se at 2.38 Å, 2 Ti at 2.65 Å and 2 Ge at 3.28 Å", "Se3": "1 Se at 2.38 Å and 2 Ti at 2.59 Å", "Se4": "2 Se at 2.50 Å (91° apart)", "Se5": "3 Ge (2 at 2.48 and 1 at 2.58 Å)", "Se6": "2 Ti at 2.62 Å (86° apart), 2 Se at 2.89 Å and 2 Ge at 3.27 Å"}, "shortest_distances_of_other_pairs_Å": {"Ge–Ge": 3.49, "Ti–Ti": 3.57}, "lowest_mixture_of_other_formulas": [{"formula": "GeSe2", "space_group": "I-42d", "share_of_atoms": 0.375, "formation_energy_eV_per_atom": -0.301, "structure_is_from": "the Materials Project"}, {"formula": "TiSe2", "space_group": "P-3m1", "share_of_atoms": 0.375, "formation_energy_eV_per_atom": -1.304, "structure_is_from": "the Materials Project"}, {"formula": "Se", "share_of_atoms": 0.25}], "energy_above_that_mixture_meV_per_atom": 73}, "structure": {"cell": {"a": 13.291, "b": 3.571, "c": 16.373, "beta": 104.65}, "sites": [["Ti", "4i", 0.2408, 0, 0.2523], ["Ge", "4i", 0.2143, 0, 0.4056], ["Se", "4i", 0.1031, 0, 0.1057], ["Se", "4i", 0.1214, 0, 0.6683], ["Se", "4i", 0.1681, 0, 0.8185], ["Se", "4i", 0.3431, 0, 0.9814], ["Se", "4i", 0.374, 0, 0.5334], ["Se", "4i", 0.4056, 0, 0.7574]], "relaxed_in": "r²SCAN+rVV10", "before_relaxation": {"source": "a guess, made by putting other elements into another crystal's structure, and relaxing or resizing it with learned potentials", "space_group": "C2/m", "cell": {"a": 14.154, "b": 3.587, "c": 17.098, "beta": 104.57}, "sites": [["Ti", "4i", 0.241, 0, 0.2569], ["Ge", "4i", 0.2154, 0, 0.4087], ["Se", "4i", 0.1144, 0, 0.1132], ["Se", "4i", 0.1296, 0, 0.6652], ["Se", "4i", 0.1685, 0, 0.8072], ["Se", "4i", 0.3395, 0, 0.9711], ["Se", "4i", 0.3661, 0, 0.5313], ["Se", "4i", 0.3954, 0, 0.7547]]}}, "notes_on_the_results": {"notes": ["With a gap as narrow as this crystal's, r²SCAN+rVV10 can put the wrong valley lowest, as it does in Ge.", "Through its 7 Se, Ti shares faces with 2 Ti and 1 Ge, and edges with 2 Ge. Through its 7 Se, Ge shares faces with 1 Ti and 2 Ge, and edges with 2 Ti and 2 Ge.", "The strongest bonds, judged by their lengths, form chains, and the shortest contact between those is Se–Se at 3.23 Å.", "No moments survive from a start with parallel spins.", "The band gap is indirect, from a point near k = (0, 0.11, 0) to the zone-boundary point k = (1, 0, −0.5). The least direct gap lies at the zone-boundary point k = (1, 0, −0.5). Here k is in the reciprocal axes of the conventional cell.", "At its size, the gap in r²SCAN+rVV10 is typically 20 to 40% too narrow, by our tests, and can be under half the real one."]}, "run_times": {"relaxation_and_ground_state": ["The learned potential PET-MAD, first guess at the structure, which DFT may not use (16 atoms): 11 s on 4 vCPUs (AMD EPYC).", "r²SCAN+rVV10 single point, 2 runs (16 atoms): 12 s (40 k-points, spin-polarised) and 20 s (160 k-points) on 16 vCPUs (AMD EPYC).", "r²SCAN+rVV10 relaxation, 2 runs (16 atoms): 14 s (108 k-points, 2 steps) and 32 s (54 k-points, 12 steps) on 16 vCPUs (AMD EPYC).", "r²SCAN+rVV10 single point with band energies, 3 runs (16 atoms, 80 k-points): from 15 s (bands at 25 k-points) to 29 s (bands at 140 k-points) on 16 vCPUs (AMD EPYC), summing to 63 s.", "Together these used 38 vCPU-minutes."]}}